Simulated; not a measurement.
{"property": "core-level binding energies and their shifts (XPS)", "surface": "bare NiSi(010), in the setting Pnma, whose b is the shortest axis", "species": "CF3 (trifluoromethyl radical), adsorbed whole. Its C is bonded to 1 Si of the surface.", "structure_from": "r²SCAN+rVV10 in our DFT code relaxed it, after a search with a learned potential. It's the lowest structure found in which the adsorbate stays whole, but the search also met a lower product of a reaction. In that functional it lies at -2.71 eV from the clean slab and the free adsorbate.", "series": ["Core levels after adsorption of CFx on bare NiSi(010), in the setting Pnma, whose b is the shortest axis, changing the number of F", "Core levels after adsorption of CF3 on bare silicides and aluminides, changing the compound"], "slab": "The slab was cut from the bulk crystal, with 5 atomic layers. The lowest 2 are held at the bulk's places. Here its cell has 40 Ni, 40 Si, C and 3 F in all, on 1.13 nm², which makes 0.89 of the added species per nm². This five-layer slab takes a (1×2) distortion of up to 0.5 Å, which is calculated and not a measured one, and an adsorbate can change it. The clean face is metastable, as a rearranged form of a slab of 80 atoms lies about 0.1 eV lower in r²SCAN+rVV10.", "definition": "A binding energy is the energy that takes one electron out of that atom's core shell, with the other electrons relaxed and the nuclei held, as in the main line of an X-ray photoelectron spectrum (XPS). It counts from the Fermi level. For a shift from a gas, the clean face's work function is added. A shift is this line less the other, so that a positive one is a higher binding energy. Its initial-state part is the change in the depth of the shell's Kohn–Sham level without a hole, and its final-state part is the rest, which is negative where the hole is better screened. Satellites, multiplets and vibrations are left out.", "method": "Plane-wave PAW DFT in VASP 6.6.1, in r²SCAN, RPBE and PBEsol, all on that one structure, with a cutoff of 450 eV, real-space projectors, Gaussian smearing of 0.15 eV, a shifted 3×3 mesh, and the Coulomb kernel cut off across the vacuum. The PAW files are Ni, Si_GW, C and F. Each energy is the difference of two self-consistent total energies, with and without the hole (ΔSCF). The hole is spherical and has no spin, and the rest of the core is frozen. The runs have no spin. The electron goes to the Fermi level. Our own classical correction, for a charge and its mirror image with the calculated dipole, takes out the repulsion of the hole's periodic images. Charges are Bader's, from critic2, and count the hole's own. They're only a rough guide to a shift, since a hole makes its atom's basin swell, and the border between two atoms of one element moves easily. So a species' gain of Bader electrons overstates what the hole draws from the slab, most of all where its atom is bonded to the surface. A bond here is a distance within about 0.4 Å of the sum of two covalent radii.", "scale": "The calculation gives only differences, so each functional is made to match one measured line of each element, which no shift depends on: C 1s at 290.84 eV in CH4 gas (as given by Wang and Chong, 2025); F 1s at 694.31 eV in HF gas (as given by Beach, 1985); Si 2p3/2 at 107.1 eV in SiH4 gas (our estimate from the 107.3 eV that Ozaki et al., 2016 give for Si 2p, which we take for the doublet's centre); Ni 2p3/2 at 852.8 eV from the Fermi level in NiAl (as given by Hsu et al., 1988).", "known_errors": "Our lab check was on faces of metals, clean and with atoms or small molecules. r²SCAN missed 19 measured shifts of the substrate's own top atoms by 0.07 eV on average, or 20% of their mean size (RPBE by 0.06 eV and PBEsol by 0.06 eV), and by 0.1 at most, and had the right sign in 15 of the 15 of 0.2 eV or more. It missed 34 binding energies by 0.20 eV on average, or 0.05% (RPBE by 0.26 eV and PBEsol by 0.27 eV), and by 0.7 at most. In a change of those from one species or surface to another it missed by 0.29 eV, or 23% of the changes' mean size. That met our own marks. It had no case like this one, with such a species on this sort of substrate, so these values' errors may be larger. The scale of Ni is set in a metallic crystal, and carries over to other materials less well. On such scales r²SCAN's binding energies of gases were off from measurements by -0.1 to +0.1 eV for Sn, -1.2 to -0.3 eV for Ti, -1.1 to -0.3 eV for Cr, +0.3 to +0.4 eV for Fe and +0.2 to +0.9 eV for Co (at most 0.3%), and no other element was tested. A distance between such a line and another element's has that error too, and shifts between like compounds should be surer. On the molecules by which we chose the PAW files, r²SCAN's shifts differed on average from those of all-electron PySCF, whose whole core relaxes, by 0.05 eV for C (1%; 10 molecules; 0.03 eV in the final-state part alone), 0.03 eV for F (3%; 8 molecules; 0.01 eV in the final-state part alone), 0.18 eV for Si (7%; 6 molecules; 0.11 eV in the final-state part alone) and 0.08 eV for Ni (8%; 3 molecules; 0.23 eV in the final-state part alone). In tests on Al, Cu or Ru, a line moved by 0.02 eV on average and 0.07 at most with the holes twice as far apart, at the same coverage (6 holes, in PBEsol); by 0.01 eV on average and 0.02 at most with a finer k-mesh (6 holes, in PBEsol); by 0.04 eV on average and 0.14 at most with a cutoff of 600 eV and exact projectors (6 holes, in r²SCAN). At the top of a tall species the holes' distance moved one by 0.11 eV. No thicker slab of a metal was tested. No shift of a surface species from a free molecule was checked against measurements, and such a one also has the error of the face's vacuum level. The lines are for this coverage, and include the field of the species in the other cells. In three PBEsol tests outside metals, a quarter of the coverage moved a line by 0.14 to 0.37 eV, or 14 to 27% of the species' change to the vacuum level. A line also depends on its structure: bonds 0.02 Å shorter moved one molecule's Hf 4f by 0.22 eV.", "substrate": {"about": "Its own lines are of a hole in a supercell of 96 atoms of the bulk crystal, at the slab's calculated lattice. The scales' crystals have lattices of their own, so even a pure metal's line can differ a little from the one that sets its scale.", "binding_energy_eV": {"Ni 2p3/2": {"r²SCAN": 853.74, "RPBE": 853.68, "PBEsol": 853.66}, "Si 2p3/2": {"r²SCAN": 99.57, "RPBE": 99.68, "PBEsol": 99.77}}, "clean_face's_work_function_eV": {"r²SCAN": 4.72, "RPBE": 4.54, "PBEsol": 4.73}, "work_function_with_the_species_in_r²SCAN_eV": 5.09}, "lines": [{"line": "C 1s", "atom": "C1", "which_is": "C in CF3, bonded to 3 F, and to Si of the surface", "atoms_like_it_with_itself": 1, "bond_lengths_ang": {"F": [1.35, 1.36, 1.36], "surface Si": [1.96]}, "height_over_the_clean_face's_outermost_heavy_atom_ang": 1.9, "binding_energy_eV": {"r²SCAN": 290.22, "RPBE": 290.0, "PBEsol": 290.1}, "shifts": [{"from": "free CH4's C bonded to 4 H", "eV": {"r²SCAN": 4.1, "RPBE": 3.7, "PBEsol": 3.99}, "initial-state_part_in_r²SCAN_eV": 6.99, "final-state_part_in_r²SCAN_eV": -2.89}], "in_r²SCAN": {"bader_charge_without_and_with_the_hole_e": [1.26, 0.68], "species'_gain_of_bader_electrons_with_the_hole": 0.4, "correction_for_the_hole's_images_already_included_eV": -0.04}}, {"line": "F 1s", "atom": "F2", "which_is": "F in CF3, bonded to C", "atoms_like_it_with_itself": 3, "bond_lengths_ang": {"C": [1.36]}, "height_over_the_clean_face's_outermost_heavy_atom_ang": 2.2, "binding_energy_eV": {"r²SCAN": 686.68, "RPBE": 686.61, "PBEsol": 686.66}, "shifts": [{"from": "free HF's F bonded to H", "eV": {"r²SCAN": -2.91, "RPBE": -3.16, "PBEsol": -2.91}, "initial-state_part_in_r²SCAN_eV": 1.02, "final-state_part_in_r²SCAN_eV": -3.93}], "in_r²SCAN": {"bader_charge_without_and_with_the_hole_e": [-0.68, 0.03], "species'_gain_of_bader_electrons_with_the_hole": 0.3, "range_of_the_like_atoms'_initial-state_shifts_from_this_one_eV": [-0.07, 0.01], "correction_for_the_hole's_images_already_included_eV": -0.06}}, {"line": "Si 2p3/2", "atom": "Si3", "which_is": "surface Si bonded to 4 Ni and Si, and to C of the species", "atoms_like_it_with_itself": 1, "bond_lengths_ang": {"Ni": [2.27, 2.37, 2.42, 2.42], "Si": [2.47], "species C": [1.96]}, "height_over_the_clean_face's_outermost_heavy_atom_ang": 0.1, "binding_energy_eV": {"r²SCAN": 99.34, "RPBE": 99.42, "PBEsol": 99.52}, "shifts": [{"from": "the substrate's own line", "eV": {"r²SCAN": -0.22, "RPBE": -0.25, "PBEsol": -0.24}, "initial-state_part_in_r²SCAN_eV": -0.33, "final-state_part_in_r²SCAN_eV": 0.11}], "in_r²SCAN": {"bader_charge_without_and_with_the_hole_e": [0.83, -0.03], "correction_for_the_hole's_images_already_included_eV": 0.0}}], "agreement_of_the_functionals": {"shifts_whose_sign_they_agree_on": 3, "shifts_whose_sign_they_disagree_on": 0, "their_mean_span": "0.23 eV, or 9% of the shifts' mean size"}, "clean_face's_top_atoms'_binding_energies_in_r²SCAN_eV": ["Si bonded to 4 Ni and Si, 0.0 Å deep: 98.99", "Si bonded to 5 Ni, 0.0 Å deep: 99.49", "Si bonded to 6 Ni and Si, 1.7 Å deep: 99.35"], "structure": {"about": "In Å, with z along the outward normal. The atoms with lines are numbered, and the rest of the species and the slab's nearest atoms follow.", "cell_ang": [[10.179, 0.0, 0.0], [0.0, 11.095, 0.0], [0.0, 0.0, 20.0]], "atoms": ["C1 0.00 0.00 0.00", "F2 -0.40 -1.27 0.25", "Si3 -0.38 0.62 -1.82", "F 1.32 0.05 0.32", "F -0.64 0.78 0.90", "Ni -2.08 2.12 -1.95", "Ni -1.96 -0.41 -3.26", "Ni 0.58 -1.00 -3.35", "Ni 0.48 2.87 -2.05", "Si 1.47 1.21 -3.35", "Si -1.09 3.09 -3.64", "Ni 0.45 -3.51 -1.93", "Si 2.16 -2.10 -1.99", "Si -0.35 0.13 -5.14", "Si -2.92 -2.06 -1.90", "Ni 2.99 2.09 -1.96", "Si -3.55 1.23 -3.38"]}, "run_times": ["the ground state of a slab in VASP, in PBEsol and then RPBE and then r²SCAN (84 atoms): 897 s on 16 vCPUs (AMD EPYC).", "a core hole of a slab in VASP, in PBEsol and then RPBE and then r²SCAN, 3 runs (84 atoms): 1,340 to 2,060 s each on 16 vCPUs (AMD EPYC)."]}